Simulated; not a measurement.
{"formula": "ScCo2Al10", "space_group": "Cmcm", "property": "Bader charges", "method": {"name": "r²SCAN, with Bader's analysis of the density", "program": "our DFT code", "known_error": "In our tests on over 100 crystals, our DFT code's and VASP's mean charges of an element differed by 0.01 e in the median, and by about 0.3 e at most, in perchlorates, where our DFT code's match a calculation with all the electrons."}, "notes": ["Sites are numbered by element in the order of the structure's list, and are given only where an element's atoms differ by 0.05 e or more.", "A Bader charge is not an oxidation state: in a salt it's usually smaller, and in an alloy it also counts how the atoms share the space.", "Our own script averages the atoms' charges, and gives any maximum of the density on a bond between two like atoms of a non-metal or metalloid to those atoms.", "Electrons between the atoms, as in an electride, count as an atom's unless the density has a maximum there.", "The remaining notes are on the crystal's structure and ground state.", "r²SCAN puts the magnetic metals Cr, Fe and Co too low in energy beside many of their compounds, so one that has been made can seem unstable, most of all where that element is among its competing phases."], "structure": {"cell": {"a": 8.784, "b": 9.974, "c": 8.807}, "sites": [["Sc", "4c", 0, 0.1278, 0.25], ["Co", "8d", 0.25, 0.25, 0], ["Al", "8e", 0.225, 0, 0], ["Al", "8f", 0, 0.1522, 0.5969], ["Al", "8f", 0, 0.3743, 0.0517], ["Al", "8g", 0.1503, 0.6266, 0.25], ["Al", "8g", 0.227, 0.3609, 0.25]], "relaxed_in": "r²SCAN", "starting_structure": "a guess, made by putting other elements into a known structure and scaling its cell"}, "values": {"mean_charges_e": {"Sc": 1.47, "Co": -4.06, "Al": 0.67}, "charges_of_unlike_sites_e": {"Al1": 0.92, "Al2": 0.55, "Al3": 0.64, "Al4": 0.48, "Al5": 0.73}, "mean_basin_volumes_Å3": {"Sc": 12.1, "Co": 28.2, "Al": 12.4}}, "ground_state": {"method": "r²SCAN", "program": "our DFT code", "energy_above_hull_meV_per_atom": 39, "magnetic_order": "none"}, "run_times": {"this_property": ["Our DFT code, r²SCAN single point with Bader charges (26 atoms, 256 k-points): 94 s on 16 vCPUs (AMD EPYC)."]}}